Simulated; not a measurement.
{"material": "amorphous Ge₃₈In₁₂Te₅₀", "nominal_atomic_percent": {"Ge": 38.0, "In": 12.0, "Te": 50.0}, "how_its_cells_were_made": "A learned potential (a NEP) cooled 6 melts of about 100 atoms (starting temperature 1200 K) at 0.7 to 2.1 K/ps, under 0.3 GPa, and another, PET-MAD, annealed them. VASP, in r²SCAN+rVV10 without spin, then relaxed each glass's atoms and volume at 0 K. The melts were cooled under a load, which was chosen to bring six trial glasses near their measured densities. So fast a quench leaves more disorder than a real glass has, and the composition may really crystallise or unmix.", "cell": "Number 2 of 6. One cell's values scatter about the glass's.", "atoms_in_the_cell": {"Ge": 38, "In": 12, "Te": 50}, "structure": {"method": "A learned potential's quench, last relaxed in r²SCAN+rVV10 by our DFT code.", "cubic_cell_side_angstrom": 14.637, "positions_angstrom": {"Ge": [[8.57, 0.94, 8.08], [0.17, 12.52, 0.9], [7.66, 1.27, 10.56], [12.35, 12.91, 4.07], [6.93, 11.49, 10.48], [5.58, 1.12, 13.94], [6.09, 3.25, 11.84], [8.05, 3.87, 0.99], [9.91, 9.95, 6.08], [11.66, 13.24, 8.86], [11.99, 9.79, 2.0], [0.3, 0.39, 14.22], [11.17, 6.34, 7.81], [12.47, 2.38, 13.31], [3.86, 12.86, 5.24], [4.8, 4.62, 13.6], [7.76, 7.06, 12.61], [4.44, 13.5, 0.11], [0.58, 9.58, 8.85], [2.25, 13.04, 9.13], [7.82, 11.34, 6.49], [1.44, 10.81, 14.08], [2.34, 5.86, 6.26], [6.27, 0.4, 7.04], [1.11, 3.6, 11.86], [7.87, 7.04, 8.21], [1.56, 8.06, 3.19], [8.02, 13.21, 13.44], [2.08, 4.29, 4.34], [4.15, 9.33, 6.96], [11.45, 9.74, 9.92], [14.26, 10.39, 12.41], [9.96, 3.36, 10.62], [2.25, 0.31, 5.6], [14.33, 4.33, 3.49], [3.49, 2.29, 4.73], [10.48, 4.27, 4.97], [14.19, 6.68, 2.51]], "In": [[13.03, 12.23, 6.65], [3.2, 10.19, 2.4], [9.56, 6.82, 2.13], [5.09, 10.47, 12.47], [11.49, 13.35, 11.57], [12.81, 1.67, 6.13], [5.64, 1.96, 3.04], [11.77, 6.03, 13.69], [3.04, 2.68, 8.91], [5.77, 6.37, 3.89], [12.71, 2.35, 2.53], [3.45, 6.47, 10.27]], "Te": [[9.76, 1.01, 12.25], [3.13, 9.25, 9.97], [6.72, 9.56, 8.26], [11.8, 1.25, 8.69], [8.47, 4.43, 12.73], [3.22, 5.96, 2.59], [6.13, 13.98, 11.54], [9.36, 7.36, 5.95], [14.14, 7.23, 14.63], [10.82, 4.24, 1.19], [5.2, 10.28, 4.39], [9.11, 11.17, 12.02], [4.87, 6.62, 6.64], [12.29, 9.48, 7.24], [12.38, 11.63, 13.76], [3.9, 2.8, 0.71], [5.0, 2.84, 6.88], [7.33, 8.5, 3.08], [6.33, 11.7, 0.4], [12.29, 4.54, 11.34], [13.25, 4.51, 5.92], [1.3, 11.65, 6.98], [7.67, 1.07, 1.08], [9.52, 4.2, 7.51], [6.04, 6.59, 0.15], [13.88, 0.64, 11.72], [10.58, 1.58, 4.36], [8.9, 12.92, 8.5], [9.9, 8.06, 14.09], [1.45, 5.1, 8.66], [12.05, 7.65, 3.64], [4.81, 12.96, 7.87], [14.17, 11.06, 3.19], [5.89, 5.16, 9.96], [13.43, 8.25, 11.18], [14.45, 11.79, 10.21], [7.35, 4.06, 3.91], [1.18, 8.12, 5.79], [0.26, 3.19, 14.42], [6.31, 14.17, 4.54], [3.27, 1.9, 11.55], [2.53, 5.76, 12.85], [3.32, 8.96, 14.44], [10.17, 11.05, 3.66], [14.59, 0.37, 4.28], [1.21, 0.73, 8.01], [2.77, 13.07, 2.18], [2.89, 12.61, 12.71], [12.45, 0.18, 0.82], [9.87, 7.45, 10.01]]}}, "density": {"method": "The volume that VASP's r²SCAN+rVV10 gave after the learned potential's quench.", "known_error": "It was about 4% under the measured density in 32 chalcogenide glasses and films.", "g_per_cm3": 5.57}, "thermal_conductivity": {"method": "Calculated by the harmonic theory of Allen and Feldman, in r²SCAN+rVV10 without spin, by our plane-wave PAW DFT code. That relaxed the cell's atoms again at its volume, to 0.003 eV/Å, and found its force constants by perturbation theory, at 300 eV and Γ. They were interpolated to 4×4×4 wavevectors. The long-ranged forces of the Born charges are left out in this cell, where the filled and empty levels at that k-point, which may be a defect's, lie within 0.5 eV, and the levels there are smeared by 0.05 eV. A mode's diffusivity sums its couplings to the others by the heat flux, and we gave that sum's delta function a Gaussian's standard deviation of 0.33 meV, which is four spacings of the lower half of the modes. The modes have Bose–Einstein statistics, and the structure is frozen at every temperature. Anharmonicity, the long free paths of sound waves, any electrons' heat and a film's interfaces are left out.", "known_error": "It usually reads low, and it failed its check on changes. For about 35 chalcogenide glasses and films at room temperature, it gave a median of about 0.75 of the measured value, and 0.6 to 1.15 for eight in ten. Most bulk selenides read about 0.7, as did Ge₂Sb₂Te₅, the best-measured film, while one laboratory's films and two Te-rich glasses mostly read high. It followed the changes among bulk Ge–Ga–Se glasses, but among like tellurides it did worse than assuming none. Other temperatures are unchecked, and many such glasses soften or crystallise below 600 K.", "at_300_k_w_per_m_k": 0.156, "along_x_y_and_z_at_300_k_w_per_m_k": [0.161, 0.155, 0.153], "by_temperature_w_per_m_k": {"100 K": 0.145, "150 K": 0.152, "200 K": 0.154, "250 K": 0.156, "300 K": 0.156, "400 K": 0.157, "500 K": 0.157, "600 K": 0.158}}, "notes_on_the_results": {"remarks": ["1 of the 6 melts showed Bragg peaks at first, and ended amorphous only when cooled again, faster."]}, "run_times": ["r²SCAN+rVV10 relaxation, perturbation theory and Allen–Feldman sums in our DFT code (100 atoms): 915 s on 16 vCPUs (AMD EPYC)."]}